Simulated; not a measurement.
{"formula": "In4Te3", "space_group": "Pnnm", "property": "relaxed structure and ground state", "method": {"name": "r²SCAN", "program": "dft", "spin_orbit_shift_from": {"band gap": "r²SCAN+SOC", "formation energy": "r²SCAN+SOC"}, "in_general": "The crystal is relaxed with density functional theory in a plane-wave PAW code, using r²SCAN, a meta-GGA functional, with spin. DFT starts from a learned potential's guess (PET-MAD or PET-OMat) where that lies near the starting structure, and from the starting structure too where the guess goes far. A few collinear magnetic orders are tried wherever a moment survives, and the relaxation keeps the starting symmetry unless such an order lowers it. All this is at 0 K, for perfectly ordered crystals, without zero-point energy, spin–orbit coupling, a Hubbard U or long-range dispersion forces."}, "caution": "Some of these results are doubtful; see the notes after them.", "structure": {"cell": {"a": 12.968, "b": 16.069, "c": 4.46}, "sites": [["In", "4g", 0.0279, 0.1876, 0], ["In", "4g", 0.1094, 0.4299, 0], ["In", "4g", 0.1456, 0.0416, 0], ["In", "4g", 0.1542, 0.7156, 0], ["Te", "4g", 0.3528, 0.4302, 0], ["Te", "4g", 0.3583, 0.0993, 0], ["Te", "4g", 0.3605, 0.7765, 0]], "relaxed_in": "r²SCAN", "starting_structure": "a measured one from the Crystallography Open Database", "before_relaxation": {"space_group": "Pnnm", "cell": {"a": 12.756, "b": 15.63, "c": 4.441}, "sites": [["In", "4g", 0.0248, 0.1831, 0], ["In", "4g", 0.1019, 0.4276, 0], ["In", "4g", 0.1459, 0.036, 0], ["In", "4g", 0.1551, 0.7154, 0], ["Te", "4g", 0.3519, 0.4223, 0], ["Te", "4g", 0.3605, 0.0965, 0], ["Te", "4g", 0.3626, 0.7739, 0]]}}, "values": {"volume_Å3_per_atom": 33.19, "density_g_per_cm3": 6.02, "formation_energy_eV_per_atom": -0.398, "cohesive_energy_eV_per_atom": 2.74, "band_gap_eV": 0.37, "least_direct_gap_eV": 0.37, "formation_energy_with_spin_orbit_eV_per_atom": -0.393, "band_gap_with_spin_orbit_eV": 0.34, "magnetic_order": "none"}, "measured": ["Measured at an unlisted temperature: a = 12.756 Å, b = 15.630 Å and c = 4.441 Å (Hogg and Sutherland, Acta Crystallographica B 29, 2483, 1973; COD 2106339). The relaxed volume is 5.0% larger. In the measured cell, the relaxed fractional coordinates put every atom within 0.13 Å of its measured place."], "notes_on_the_results": {"notes": ["Relaxed In₄Te₃: space group Pnnm, 28 atoms in the primitive cell, 33.19 Å³ per atom, 6.02 g/cm³", "Neighbours: In1 has 2 In at 2.80 and 2.83 Å and 2 Te at 3.02 Å [2 more Te at 3.70 Å]. In2 has 5 Te (1 at 3.16, 2 at 3.35 and 2 at 3.54 Å) and 1 In at 3.62 Å [2 more Te at 3.97 Å]. In3 and In4 have 1 In at 2.80 to 2.83 Å and 3 Te at 2.85 to 2.91 Å [InTe₃, with angles of 100, 101, 102 and 106°]. Te1 has 3 In (2 at 2.86 and 1 at 3.16 Å). Te2 has 5 In (3 at 2.91 and 2 at 3.54 Å). Te3 has 5 In (1 at 2.85, 2 at 3.02 and 2 at 3.35 Å).", "DFT ends in this structure both from the starting structure and from a learned potential's guess.", "Formation energy: −0.398 eV per atom, from tetragonal In (space group I4/mmm) and trigonal Te (space group P3_121).", "Magnetism: no moments survive from a start with parallel spins.", "Band gap (r²SCAN): 0.37 eV, direct, at Γ.", "Band gap in r²SCAN, with spin–orbit coupling: 0.34 eV, against 0.37 eV without it. The edges weren't searched for, so the gap with it may be narrower. With it the gap is direct, or nearly so. That change is small, as is the mean one in the direct gaps, so these bands are taken not to be inverted by it.", "In r²SCAN the coupling raises the formation energy by 0.005 eV per atom, to −0.393."], "on_the_method": {"caveats": ["The edges weren't searched for, so the gap with spin–orbit coupling may be narrower. With it the gap is direct, or nearly so. That change is small, as is the mean one in the direct gaps, so these bands are taken not to be inverted by it."]}}, "run_times": {"this_calculation": ["The learned potential PET-MAD, first guess at the structure, which DFT may not use (28 atoms): 17 s on 4 vCPUs (AMD EPYC).", "r²SCAN single point, 5 runs (28 atoms, 12 k-points): from 20 s to 85 s (spin-polarised) on 4 vCPUs (AMD EPYC), summing to 4.0 min.", "r²SCAN relaxation, 4 runs (28 atoms): from 20 s (12 k-points, 4 steps) to 59 s (24 k-points, 9 steps) on 16 vCPUs (Intel Xeon), summing to 2.7 min.", "r²SCAN single point with band energies, 2 runs (28 atoms, 24 k-points): 20 s (bands at 4 k-points) and 39 s (bands at 66 k-points) on 16 vCPUs.", "r²SCAN+SOC single point with band energies (28 atoms, 12 k-points, bands at 14 k-points): 43 s on 16 vCPUs (AMD EPYC).", "Together these used 87 vCPU-minutes."]}}